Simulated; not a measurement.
{"material": "amorphous SiO₂/largely crystalline HfO₂ with an oxide layer of 50% Lu and 50% Mo", "family": "dipole layers between amorphous silica and largely crystalline hafnia", "design": {"dopant": "Lu", "codopant": "Mo", "share": 50}, "added_cations_1e14_per_cm2": {"Lu": 3.63, "Mo": 3.63}, "method": "Learned potentials made this structure. NEP89 quenched the two films, and PET-MAD relaxed them, and then, with every mass set to 25 u, melted the middle of the stack at 5000 K, held it at 3200 K for 4.5 ps, cooled it to 1400 K in 9 ps and then to 100 K, and relaxed it. r²SCAN at 500 eV (PAW, Γ point, dipole correction) then relaxed it for up to 12 steps, towards 0.12 eV/Å. Atoms tagged 0 stayed where the potentials put them, and those tagged 2 moved as one body. The undoped stacks' and crystalline oxides' values were calculated beforehand in the DFT code, with the same PAW files. A threshold shift is the vacuum step of a blank, which is the same stack with a layer of HfO₂, less this stack's.", "check_against_measurements": "This method missed its check: for six elements, differences between mean shifts were 0.32 V off, where 0.25 was allowed and predicting no change gives 0.44. That supports a large change's direction, and not its size. The other quantities are unchecked. No measured shift was compared for Lu. No measured shift was compared for Mo.", "limits": "There is no silicon channel, gate metal or fixed charge, and the layer was put at the interface by hand. The potentials have no explicit long-range electrostatics. PET-MAD's energies favour large dipoles more than r²SCAN's do, so it probably exaggerates differences between layers. The slab's free faces can set its gap. The melt's height is fixed by an assumed volume for each oxide, which the added thickness mostly repeats.", "note": "This is one small glass. Its step scatters from glass to glass by 0.6 to 1.2 V, depending on the layer, so only the mean of many is a prediction. A state's shares are as the DFT code divides it among the atoms, and another division would give other shares.", "zero_of_the_shifts": "The blank only adds HfO₂ to HfO₂, which should shift nothing, yet its vacuum step lies 0.26 ± 0.05 V from that of the stack with no layer, for an unknown cause. So the zero of these shifts is unsure by about that much, and those from the blank were mostly more negative than the measured ones. This layer's mean shift is negative from the blank and positive from the stack with no layer, so the calculation doesn't show which way it moves a threshold.", "threshold_shift_of_all_cells_V": {"mean": -0.122, "standard_error": 0.081, "cells": 127, "mean_from_the_stack_with_no_layer": 0.147}, "r2SCAN": {"vacuum_step_hafnia_less_silica_eV": -0.352, "slab_gap_eV": 3.05, "highest_filled_state_shares": {"O": 0.95, "Si": 0.0, "Hf": 0.05, "Mo": 0.0, "Lu": 0.0}, "lowest_empty_state_shares": {"O": 0.38, "Si": 0.0, "Hf": 0.02, "Mo": 0.57, "Lu": 0.03}, "threshold_shift_V": -1.037, "largest_force_left_eV_per_angstrom": 0.113, "dopants": {"Lu": {"effective_coordination_number": 5.98, "oxygen_bond_angstrom": 2.254, "share_of_its_oxygens_on_Si": 0.05, "share_of_its_oxygens_on_Hf": 0.41}, "Mo": {"effective_coordination_number": 4.25, "oxygen_bond_angstrom": 1.808, "share_of_its_oxygens_on_Si": 0.0, "share_of_its_oxygens_on_Hf": 0.32}}, "Si_O_Si_bridges": 48, "oxygens_on_one_Si": 0, "O_O_bonds": 0}, "structure_from_the_learned_potentials": {"cell_angstrom": [10.5, 10.5, 30.0], "elements": "O O O Si O O Si Si O O O O O O Si O O Si Si O O O Si O O Si Si Si Si O O O Si Si O O O O O O O O O Si O Si O O O O O O Si Si Si O Si O Si O Si O O Si O Si Si O O O O O O O Hf O O O Hf O O O Hf O O O O Hf Hf Hf O Hf Hf Hf O Hf Hf O Hf O Hf Hf O O O Hf Hf O O O O O Hf O O O Hf O O O Hf Hf O Hf O Hf Hf O O O O O O O O O Hf O O O O O O O O Mo O O O Lu O O O Mo O O O O Mo O O Lu O Mo O O Lu Lu O O", "tags": "00101011101100111000011000001111010101111000110011001100011111110000110021212221121112122211212111211121221221111212221222212111111222112222121211111111111111111111111111", "positions_angstrom": [[1.993, 1.491, 8.872], [4.124, 2.274, 7.475], [2.101, 8.78, 12.435], [9.264, 4.665, 5.95], [8.803, 9.226, 10.257], [5.684, 2.677, 5.443], [4.698, 10.064, 9.503], [3.779, 3.966, 11.186], [7.888, 1.087, 10.124], [8.797, 4.752, 7.505], [7.366, 8.18, 12.184], [0.941, 5.711, 9.65], [2.145, 7.383, 7.935], [10.11, 0.345, 8.627], [6.479, 5.249, 10.603], [10.01, 8.722, 12.5], [3.532, 3.614, 9.642], [0.971, 0.713, 7.864], [4.201, 2.12, 5.869], [4.209, 0.537, 5.507], [8.827, 8.846, 5.96], [3.751, 2.606, 12.058], [8.642, 10.458, 9.218], [0.707, 1.694, 6.582], [6.186, 9.282, 5.94], [2.077, 8.446, 6.702], [9.853, 7.606, 6.27], [4.667, 9.713, 6.328], [4.67, 1.344, 11.698], [4.697, 8.081, 12.155], [7.894, 5.071, 11.395], [6.604, 4.574, 9.137], [0.854, 7.152, 8.9], [8.985, 3.863, 11.213], [7.365, 2.613, 7.574], [5.237, 4.612, 11.405], [4.688, 10.034, 7.916], [3.425, 9.352, 10.239], [0.733, 6.54, 12.186], [0.823, 8.206, 10.154], [4.035, 0.092, 12.532], [10.065, 7.369, 7.896], [2.804, 2.816, 5.296], [7.881, 3.848, 8.492], [4.689, 1.081, 10.091], [7.71, 1.354, 11.727], [1.689, 9.894, 7.307], [1.978, 3.761, 7.573], [0.016, 4.162, 11.566], [6.147, 6.787, 10.335], [3.549, 8.567, 6.027], [7.71, 10.076, 7.963], [3.532, 9.175, 11.867], [1.086, 5.303, 11.228], [2.926, 2.761, 8.442], [8.186, 3.61, 5.277], [1.425, 3.113, 6.188], [5.981, 9.342, 10.207], [8.613, 9.164, 11.871], [8.287, 0.093, 12.524], [6.051, 8.09, 11.253], [8.546, 2.647, 12.16], [6.179, 1.599, 12.17], [0.796, 8.09, 11.783], [9.304, 6.249, 5.534], [7.235, 2.443, 5.952], [7.643, 9.903, 6.353], [7.726, 0.898, 5.661], [8.916, 3.437, 9.656], [2.584, 4.912, 11.656], [0.268, 4.088, 5.617], [0.856, 7.983, 5.719], [8.272, 4.763, 24.67], [9.391, 8.232, 21.009], [1.728, 3.01, 24.294], [9.369, 4.805, 21.027], [8.27, 1.263, 24.666], [0.256, 10.011, 22.909], [9.643, 8.26, 23.195], [1.546, 1.334, 20.972], [4.22, 9.981, 19.166], [0.254, 3.012, 22.907], [5.347, 8.244, 19.25], [9.341, 1.236, 21.086], [0.336, 4.147, 14.715], [2.979, 10.018, 22.711], [4.102, 8.224, 21.023], [1.729, 10.011, 24.296], [1.729, 6.509, 24.29], [6.979, 6.51, 24.298], [4.898, 7.875, 17.214], [2.772, 3.012, 20.579], [4.395, 8.263, 23.192], [2.821, 10.086, 20.604], [3.023, 8.263, 24.662], [8.044, 9.948, 20.537], [8.004, 6.536, 20.553], [6.847, 8.254, 20.734], [6.975, 3.01, 24.295], [9.603, 10.014, 19.146], [7.958, 2.996, 20.601], [0.131, 4.742, 19.379], [0.58, 1.262, 24.722], [3.051, 4.867, 16.655], [3.023, 4.76, 24.661], [9.642, 1.261, 23.195], [0.14, 1.337, 19.526], [5.832, 8.264, 24.723], [5.505, 3.01, 22.904], [4.112, 1.279, 21.019], [6.87, 1.156, 20.716], [1.458, 6.428, 18.895], [5.42, 1.3, 19.255], [2.981, 6.512, 22.706], [3.357, 2.935, 15.128], [5.507, 6.512, 22.908], [4.39, 1.26, 23.195], [0.582, 4.764, 24.72], [0.97, 6.728, 15.692], [8.23, 10.011, 22.711], [6.978, 10.011, 24.295], [9.641, 4.761, 23.195], [8.273, 8.261, 24.668], [5.44, 4.695, 19.346], [0.582, 8.258, 24.721], [2.732, 6.495, 20.615], [0.16, 8.198, 19.222], [1.415, 2.981, 18.903], [2.924, 9.866, 15.589], [1.662, 0.052, 18.908], [4.048, 6.458, 19.101], [8.229, 6.511, 22.712], [0.257, 6.51, 22.901], [5.83, 4.761, 24.719], [6.862, 4.812, 20.811], [1.592, 4.738, 20.802], [4.394, 4.761, 23.19], [5.829, 1.26, 24.721], [2.976, 3.006, 22.708], [3.021, 1.262, 24.67], [4.121, 4.765, 21.038], [8.227, 3.014, 22.711], [1.603, 8.346, 20.591], [5.509, 10.012, 22.902], [3.057, 1.339, 17.166], [4.708, 4.231, 15.686], [8.557, 5.927, 15.639], [8.424, 0.742, 16.677], [5.635, 0.96, 17.257], [6.622, 6.68, 16.611], [6.768, 9.897, 18.811], [6.26, 10.233, 15.148], [5.181, 5.67, 14.814], [7.104, 10.198, 16.732], [6.627, 3.017, 19.075], [0.101, 4.566, 17.278], [9.419, 2.994, 19.204], [4.154, 3.022, 19.109], [10.272, 5.45, 15.719], [5.8, 2.919, 15.242], [6.668, 6.499, 18.859], [2.848, 6.929, 17.187], [9.442, 6.537, 19.06], [1.899, 10.417, 16.935], [1.349, 8.649, 17.455], [5.602, 4.762, 17.232], [1.77, 3.116, 16.61], [4.531, 1.038, 15.459], [0.603, 0.984, 16.447], [7.736, 8.499, 16.771]]}, "structure_after_r2SCAN": {"cell_angstrom": [10.5, 10.5, 30.0], "elements": "O O O Si O O Si Si O O O O O O Si O O Si Si O O O Si O O Si Si Si Si O O O Si Si O O O O O O O O O Si O Si O O O O O O Si Si Si O Si O Si O Si O O Si O Si Si O O O O O O O Hf O O O Hf O O O Hf O O O O Hf Hf Hf O Hf Hf Hf O Hf Hf O Hf O Hf Hf O O O Hf Hf O O O O O Hf O O O Hf O O O Hf Hf O Hf O Hf Hf O O O O O O O O O Hf O O O O O O O O Mo O O O Lu O O O Mo O O O O Mo O O Lu O Mo O O Lu Lu O O", "tags": "00101011101100111000011000001111010101111000110011001100011111110000110021212221121112122211212111211121221221111212221222212111111222112222121211111111111111111111111111", "positions_angstrom": [[1.993, 1.491, 8.872], [4.124, 2.274, 7.475], [2.108, 8.733, 12.41], [9.264, 4.665, 5.95], [8.799, 9.227, 10.258], [5.684, 2.677, 5.443], [4.691, 10.069, 9.505], [3.773, 3.978, 11.181], [7.895, 1.09, 10.118], [8.797, 4.752, 7.505], [7.377, 8.168, 12.17], [0.928, 5.706, 9.637], [2.145, 7.383, 7.935], [10.11, 0.345, 8.627], [6.476, 5.262, 10.582], [10.021, 8.746, 12.487], [3.528, 3.617, 9.637], [0.971, 0.713, 7.864], [4.201, 2.12, 5.869], [4.209, 0.537, 5.507], [8.827, 8.846, 5.96], [3.74, 2.62, 12.053], [8.642, 10.457, 9.22], [0.707, 1.694, 6.582], [6.186, 9.282, 5.94], [2.077, 8.446, 6.702], [9.853, 7.606, 6.27], [4.667, 9.713, 6.328], [4.641, 1.342, 11.714], [4.703, 8.056, 12.126], [7.889, 5.082, 11.375], [6.605, 4.579, 9.122], [0.854, 7.152, 8.9], [8.969, 3.863, 11.21], [7.365, 2.613, 7.574], [5.228, 4.633, 11.373], [4.688, 10.034, 7.916], [3.426, 9.32, 10.213], [0.689, 6.53, 12.163], [0.818, 8.206, 10.146], [3.999, 0.059, 12.529], [10.065, 7.369, 7.896], [2.804, 2.816, 5.296], [7.881, 3.848, 8.492], [4.629, 1.074, 10.103], [7.694, 1.35, 11.722], [1.689, 9.894, 7.307], [1.978, 3.761, 7.573], [0.002, 4.155, 11.561], [6.166, 6.802, 10.306], [3.549, 8.567, 6.027], [7.71, 10.076, 7.963], [3.528, 9.13, 11.833], [1.067, 5.298, 11.215], [2.926, 2.761, 8.442], [8.186, 3.61, 5.277], [1.425, 3.113, 6.188], [5.98, 9.362, 10.214], [8.611, 9.169, 11.878], [8.266, 0.093, 12.523], [6.066, 8.094, 11.239], [8.507, 2.657, 12.15], [6.159, 1.58, 12.119], [0.784, 8.076, 11.774], [9.304, 6.249, 5.534], [7.235, 2.443, 5.952], [7.643, 9.903, 6.353], [7.726, 0.898, 5.661], [8.914, 3.435, 9.652], [2.57, 4.922, 11.636], [0.268, 4.088, 5.617], [0.856, 7.983, 5.719], [7.854, 3.835, 24.387], [8.99, 7.307, 20.722], [1.31, 2.082, 24.011], [8.956, 3.878, 20.752], [7.852, 0.336, 24.383], [-0.162, 9.084, 22.626], [9.225, 7.333, 22.912], [1.14, 0.411, 20.7], [3.829, 9.052, 18.886], [-0.164, 2.085, 22.624], [4.958, 7.319, 18.968], [8.931, 0.302, 20.796], [-0.018, 3.155, 14.504], [2.561, 9.09, 22.428], [3.704, 7.294, 20.736], [1.31, 9.084, 24.013], [1.311, 5.582, 24.007], [6.561, 5.583, 24.015], [4.495, 6.944, 16.92], [2.367, 2.087, 20.302], [3.976, 7.335, 22.91], [2.426, 9.16, 20.324], [2.605, 7.335, 24.379], [7.647, 9.015, 20.243], [7.599, 5.608, 20.27], [6.442, 7.32, 20.456], [6.557, 2.083, 24.012], [9.21, 9.084, 18.86], [7.55, 2.062, 20.317], [-0.27, 3.819, 19.134], [0.162, 0.334, 24.439], [2.619, 3.935, 16.399], [2.605, 3.833, 24.378], [9.224, 0.334, 22.912], [-0.254, 0.403, 19.248], [5.413, 7.337, 24.44], [5.086, 2.082, 22.622], [3.705, 0.355, 20.73], [6.461, 0.213, 20.406], [1.055, 5.497, 18.624], [5.01, 0.383, 18.965], [2.563, 5.585, 22.424], [2.906, 2.012, 14.886], [5.089, 5.585, 22.625], [3.972, 0.333, 22.912], [0.164, 3.836, 24.437], [0.498, 5.778, 15.428], [7.812, 9.084, 22.428], [6.56, 9.084, 24.012], [9.222, 3.834, 22.912], [7.855, 7.334, 24.385], [5.034, 3.775, 19.073], [0.164, 7.331, 24.438], [2.336, 5.572, 20.334], [-0.232, 7.27, 18.946], [1.012, 2.063, 18.633], [2.509, 8.98, 15.284], [1.271, -0.889, 18.64], [3.646, 5.531, 18.814], [7.811, 5.584, 22.429], [-0.161, 5.583, 22.618], [5.412, 3.833, 24.436], [6.454, 3.888, 20.529], [1.188, 3.815, 20.544], [3.976, 3.833, 22.908], [5.41, 0.333, 24.438], [2.558, 2.079, 22.425], [2.603, 0.335, 24.388], [3.717, 3.84, 20.752], [7.808, 2.087, 22.428], [1.208, 7.42, 20.309], [5.091, 9.085, 22.619], [2.66, 0.406, 16.942], [4.256, 3.32, 15.414], [8.115, 4.909, 15.309], [8.026, -0.238, 16.31], [5.258, 0.03, 16.976], [6.196, 5.732, 16.31], [6.392, 8.925, 18.497], [5.826, 9.328, 14.836], [4.693, 4.771, 14.53], [6.688, 9.25, 16.413], [6.225, 2.097, 18.795], [-0.348, 3.64, 17.04], [9.019, 2.063, 18.94], [3.751, 2.098, 18.831], [9.841, 4.467, 15.464], [5.348, 2.022, 14.921], [6.274, 5.564, 18.561], [2.439, 6.001, 16.913], [9.045, 5.613, 18.791], [1.51, 9.501, 16.663], [0.983, 7.723, 17.184], [5.169, 3.813, 16.947], [1.319, 2.178, 16.344], [4.105, 0.139, 15.189], [0.203, 0.079, 16.201], [7.311, 7.547, 16.419]]}, "run_times": ["melt and quench of 2 cells with the learned potential PET-MAD, 64 runs (170 atoms): 2,502 to 6,261 s each on 4 vCPUs (AMD EPYC, Intel Xeon).", "r²SCAN relaxation, 128 runs (170 atoms): 121 to 1,230 s each on 16 vCPUs (AMD EPYC, Intel Xeon).", "HSE06 single point, 4 runs (170 atoms): 420 to 879 s each on 16 vCPUs (AMD EPYC)."]}